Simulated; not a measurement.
{"formula": "C4H6N7NaO2", "space_group": "P2_1/c", "property": "point defect", "of": {"defect": "H vacancy", "site": ["H", "4e", 0.4874, 0.5866, 0.2509]}, "method": {"name": "r²SCAN+rVV10 supercell at one k-point, searched from several starting structures in PBEsol, corrected for its size, and set against HSE06's band edges", "program": "VASP 6.6.1, with our DFT code for the band edges and the permittivity, and pydefect 0.10.1 for the correction"}, "notes": ["The remaining notes are on the crystal's structure and ground state.", "The gap in r²SCAN+rVV10 is typically 20 to 30% too narrow, by our tests."], "caution": "Some of these results are doubtful; see the notes after them.", "values": {"host_band_gap_eV": 5.03, "stable_charges": [1, 0, -1], "transition_levels": [{"charges": "+1/0", "above_valence_band_eV": 2.76, "below_conduction_band_eV": 2.27}, {"charges": "0/-1", "above_valence_band_eV": 4.21, "below_conduction_band_eV": 0.82}], "formation_energy_with_fermi_level_at_valence_band_top_eV": {"+1": -1.33, "0": 1.43, "-1": 5.64}, "formation_energy_with_fermi_level_in_mid_gap_eV": 1.18, "growth_for_these_energies": {"chemical_potentials_from_elements_at_0_K_eV": {"H": -0.58}, "in_equilibrium_with": ["the phases into which the crystal would decompose, in its place", "elemental C", "solid C₃H₆N₆"]}, "unpaired_electrons": {"+1": 0, "0": 1, "-1": 0}, "capture_of_a_carrier": {"charge_before": 0, "captures": "hole", "zero_phonon_line_eV": 2.76, "relaxation_energy_eV": 2.08, "mean_phonon_energy_meV": 99, "huang_rhys_factor": 21.0, "classical_barrier_to_nonradiative_capture_eV": 0.06, "emission_peak_if_radiative_eV": null, "emission_width_at_300_K_eV": null}}, "structure": {"cell": {"a": 7.972, "b": 6.94, "c": 14.892, "beta": 114.51}, "sites": [["Na", "4e", 0.1019, 0.2459, 0.0211], ["C", "4e", 0.2726, 0.1119, 0.87], ["C", "4e", 0.3309, 0.6735, 0.9516], ["C", "4e", 0.3659, 0.0028, 0.7351], ["C", "4e", 0.4754, 0.7356, 0.5356], ["O", "4e", 0.1113, 0.9475, 0.1077], ["O", "4e", 0.3429, 0.1375, 0.6618], ["N", "4e", 0.074, 0.5557, 0.8543], ["N", "4e", 0.1619, 0.6301, 0.9447], ["N", "4e", 0.1846, 0.5544, 0.8092], ["N", "4e", 0.3512, 0.1991, 0.9567], ["N", "4e", 0.3477, 0.6283, 0.8686], ["N", "4e", 0.3915, 0.0951, 0.8283], ["N", "4e", 0.4458, 0.6742, 0.6121], ["H", "4e", 0.1357, 0.5369, 0.6776], ["H", "4e", 0.1328, 0.0606, 0.8349], ["H", "4e", 0.2283, 0.6045, 0.6104], ["H", "4e", 0.2429, 0.5859, 0.2145], ["H", "4e", 0.4584, 0.1389, 0.6507], ["H", "4e", 0.4874, 0.5866, 0.2509]], "relaxed_in": "r²SCAN+rVV10", "starting_structure": "a measured one from the Crystallography Open Database"}, "ground_state": {"method": "r²SCAN+rVV10", "program": "our DFT code", "energy_above_hull_meV_per_atom": 222, "magnetic_order": "none"}, "notes_on_the_results": {"notes": ["Charges from +3 to −1 were calculated, in a supercell of 160 atoms whose images lie 10.6 Å apart. There, at one mean-value k-point, away from Γ, VASP relaxed ten defect structures with PBEsol, and then, with r²SCAN+rVV10, the best at each charge that the defect held. A relaxation stops, often at its first step in the second functional, once it is predicted to gain under 4 meV more in the first or 8 meV in the second, and that gain is counted. One that runs out of steps may have up to 50 meV left. The size correction (after Kumagai and Oba) uses a static permittivity of 3.9 to 5.0 by axis. Of three sites it is on the one that is lowest at a charge of +1, by 1.04 and 1.76 eV in PBEsol. Its other charges were started only there, and on another site its levels may differ. Of the six sites that H has, only three were calculated.", "Aligned by the mean electrostatic potential, HSE06's valence-band top lies 0.41 eV below r²SCAN+rVV10's, and its conduction-band bottom 0.49 eV above r²SCAN+rVV10's, whose gap is 4.13 eV with the supercell's settings. Unless it is said below, a deep level stays put while those edges move, so its depth changes by that edge's shift.", "At a charge of +1, its nearest C (at first 1.09 Å away) moves about 0.4 Å outwards. At a charge of 0, with one unpaired electron and 60% of the atoms' spin on one C, its nearest C (at first 1.09 Å away) moves about 0.15 Å outwards. At a charge of −1, its nearest C (at first 1.09 Å away) moves about 0.05 Å outwards.", "By these energies the crystal can't form from H₂, N₂ and O₂ at 1000 K and 1 bar (−0.71 eV for H, −1.03 eV for N and −1.10 eV for O), so, of the growths that its competing phases allow, the one that needs the least of those gases is taken, whether or not it is the best. These energies put the crystal 218 meV per atom above its competing phases of other formulas, so it is taken as level with them, which narrows the chemical potentials' range or fixes them.", "At a charge of 0 the defect can capture a hole from the valence-band top, which frees 2.76 eV. The atoms then move, by 3.1 amu^½ Å in mass-weighted distance, and give 2.08 eV to phonons, so the emission peaks at 0.69 eV. Of that relaxation, 0.21 eV is the correction for the cell's size, mostly for the ions' polarisation beyond it. The motion and its forces are only those within the cell. By the forces that set off that motion, the phonons' mean energy is 99 meV, and so the Huang–Rhys factor is 21. That makes the band 1.07 eV wide at half its height in the cold, and 1.09 eV at 300 K. The two states' parabolas cross 0.06 eV up, which is the classical barrier to capture without light. Any error in HSE06's gap passes into these energies. Stiff modes rule the phonons' mean energy, so the Huang–Rhys factor is a lower bound. By these energies so much of what the capture frees goes to phonons that it would hardly give light, so its peak and width are only for information. The hole is taken from its band's edge, though by this method it first traps itself in this crystal, by 0.40 eV, which would lower the zero-phonon line by as much. In our tests in GaN, this method's emission peaks were 0.15 to 0.9 eV too low.", "With the Fermi level less than 1.33 eV above the valence-band top its energy is below zero, so it would form until it had pushed the Fermi level back. No growth is in equilibrium with so unstable a crystal. Its own atoms' chemical potentials are on average 0.22 eV higher than those that are used, and one element's may be many times that, which would shift the formation energies, but not the levels.", "HSE06 often makes so wide a gap too narrow, by a few tenths of an eV or, in the widest, by over 2 eV, so levels may lie further from one edge or both than is given, and one just inside the true gap may be missed. The edges' error also passes into the formation energies of charged states, and of those with a shallow or localised carrier."], "on_the_method": {"known_error": "This sort of defect wasn't checked systematically, but donors' levels deeper than 0.1 eV were 0.4 eV from measured ones on average, and anion vacancies' 0.6 eV; formation energies were 0.5 eV off for Schottky and Frenkel pairs, nearly all in halides, and a like calculation of neutral oxygen vacancies was 0.8 eV off."}}, "run_times": {"this_property": ["Our DFT code, r²SCAN single point, 2 runs (80 atoms): 11 s (18 k-points) and 20 s (60 k-points) on 16 vCPUs (AMD EPYC).", "Our DFT code, r²SCAN single point with band energies, 7 runs (80 atoms): from 12 s (18 k-points, bands at 10 k-points) to 35 s (18 k-points, bands at 67 k-points) on 16 vCPUs (AMD EPYC), summing to 2.5 min.", "Our DFT code, HSE06 single point with band energies (80 atoms, 8 k-points, bands at 3 k-points): 3.2 min on 32 vCPUs (AMD EPYC).", "Our DFT code, r²SCAN DFPT Γ-point phonons, permittivity and Born charges with their ground state (80 atoms, 18 k-points, further k-points of its own for the field's response): 5.9 min on 16 vCPUs (AMD EPYC).", "pydefect, finite-size charge corrections, 11 runs: 2 to 4 s each on 4 vCPUs, summing to 30 s.", "Its runs, timed or not, include those on the perfect crystal, and any on an element, but not those behind its hull of competing phases."]}}